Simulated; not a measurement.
{"formula": "Ta2MoSi6", "space_group": "C222", "property": "Bader charges", "method": {"name": "r²SCAN, with Bader's analysis of the density", "program": "our DFT code", "known_error": "In our tests on over 100 crystals, our DFT code's and VASP's mean charges of an element differed by 0.01 e in the median, and by about 0.3 e at most, in perchlorates, where our DFT code's match a calculation with all the electrons."}, "notes": ["A Bader charge is not an oxidation state: in a salt it's usually smaller, and in an alloy it also counts how the atoms share the space.", "Our own script averages the atoms' charges, and gives any maximum of the density on a bond between two like atoms of a non-metal or metalloid to those atoms.", "Electrons between the atoms, as in an electride, count as an atom's unless the density has a maximum there.", "The values leave out spin–orbit coupling."], "structure": {"cell": {"a": 4.702, "b": 8.243, "c": 6.525}, "sites": [["Ta", "4k", 0.25, 0.25, 0.6646], ["Mo", "2a", 0, 0, 0], ["Si", "4g", 0, 0.34, 0], ["Si", "8l", 0.2407, 0.4222, 0.3312]], "relaxed_in": "r²SCAN", "starting_structure": "a calculated one, made by putting other elements into a structure from the Materials Project or the Crystallography Open Database and relaxing it with the learned potential PET-OMat"}, "values": {"mean_charges_e": {"Ta": 0.94, "Mo": 0.28, "Si": -0.36}, "mean_basin_volumes_Å3": {"Ta": 13.6, "Mo": 14.7, "Si": 14.1}}, "ground_state": {"method": "r²SCAN", "program": "our DFT code", "energy_above_hull_meV_per_atom": 27, "magnetic_order": "none"}, "run_times": {"this_property": ["Our DFT code, r²SCAN single point with Bader charges (9 atoms, 756 k-points): 45 s on 4 vCPUs (AMD EPYC)."]}}